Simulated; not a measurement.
{"formula": "Mn2V3Te8", "space_group": "C2/m", "property": "Bader charges", "method": {"name": "r²SCAN+rVV10, with Bader's analysis of the density", "program": "our DFT code", "known_error": "In our tests on over 100 crystals, our DFT code's and VASP's mean charges of an element differed by 0.01 e in the median, and by about 0.3 e at most, in perchlorates, where our DFT code's match a calculation with all the electrons."}, "notes": ["Sites are numbered by element in the order of the structure's list, and are given only where an element's atoms differ by 0.05 e or more.", "A Bader charge is not an oxidation state: in a salt it's usually smaller, and in an alloy it also counts how the atoms share the space.", "Our own script averages the atoms' charges, and gives any maximum of the density on a bond between two like atoms of a non-metal or metalloid to those atoms.", "Electrons between the atoms, as in an electride, count as an atom's unless the density has a maximum there.", "The values leave out spin–orbit coupling.", "The remaining notes are on the crystal's structure and ground state.", "r²SCAN+rVV10 can give a metal moments that are too large, or that the real one lacks, and can choose the wrong order."], "structure": {"cell": {"a": 13.767, "b": 7.684, "c": 6.716, "beta": 108.46}, "sites": [["Mn", "4i", 0.2541, 0, 0.4872], ["V", "2a", 0, 0, 0], ["V", "4h", 0, 0.2291, 0.5], ["Te", "4i", 0.131, 0, 0.7593], ["Te", "4i", 0.3874, 0, 0.2624], ["Te", "8j", 0.1241, 0.2475, 0.2505]], "relaxed_in": "r²SCAN+rVV10", "starting_structure": "a calculated one from the Alexandria database"}, "values": {"mean_charges_e": {"Mn": 0.92, "V": 1.14, "Te": -0.66}, "charges_of_unlike_sites_e": {"Te1": -0.73, "Te2": -0.57, "Te3": -0.67}, "mean_basin_volumes_Å3": {"Mn": 12.9, "V": 12.0, "Te": 34.4}}, "ground_state": {"method": "r²SCAN+rVV10", "program": "our DFT code", "energy_above_hull_meV_per_atom": 102, "magnetic_order": "ferromagnetic"}, "notes_on_the_results": {"notes": ["The remaining notes are on the crystal's structure and ground state.", "The search of magnetic orders also led to another form, with space group Cm and 25.95 Å³ per atom, which is 8 meV per atom lower, and which the energy above the hull doesn't count."]}, "run_times": {"this_property": ["Our DFT code, r²SCAN+rVV10 single point with Bader charges (13 atoms, 320 k-points, spin-polarised): 3.1 min on 16 vCPUs (AMD EPYC)."]}}